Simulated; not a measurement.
{"formula": "LaTeF", "space_group": "P6_3/mmc", "property": "effective masses", "method": {"name": "r²SCAN without spin–orbit coupling or phonons, as the bare bands' conductivity masses, averaged over each edge's carriers at 300 K", "program": "The DFT code and BoltzTraP2 26.3.1", "known_error": "In our tests against HSE06 with spin–orbit coupling, r²SCAN's mean masses were 8% off for the electrons of 12 semiconductors and 13% off for the holes of nine, which were mostly too light."}, "notes": ["A carrier's mass is the harmonic mean over directions.", "The distance to the next band is the least at one k-point, among the states within 0.1 eV of the edge.", "Spin–orbit coupling on its heavy atoms can change the masses markedly.", "Spin–orbit coupling splits a degenerate valence top, and can make the holes' density-of-states mass lighter.", "The remaining notes are on the crystal's structure and ground state.", "The gap in r²SCAN is typically 20 to 30% too narrow, by our tests.", "With spin–orbit coupling a gap in r²SCAN is usually too narrow, so it needn't be nearer the real one than the gap without."], "values": {"electron_mass_mₑ": 0.38, "electron_masses_by_direction_mₑ": {"in the ab plane": 0.42, "along c": 0.31}, "electron_density_of_states_mass_mₑ": 0.36, "effective_density_of_conduction_states_at_300_K_per_cm3": 5.5e+18, "conduction_bottom_at": "Γ", "distance_to_the_next_conduction_band_eV": 1.15, "hole_mass_mₑ": 0.93, "hole_masses_by_direction_mₑ": {"in the ab plane": 0.86, "along c": 1.1}, "hole_density_of_states_mass_mₑ": 1.5, "effective_density_of_valence_states_at_300_K_per_cm3": 4.4e+19, "valence_top_at": "Γ", "distance_to_the_next_valence_band_eV": 0.0}, "structure": {"cell": {"a": 4.312, "c": 9.073}, "sites": [["La", "2c", "1/3", "2/3", 0.25], ["Te", "2a", 0, 0, 0], ["F", "2d", "1/3", "2/3", 0.75]], "relaxed_in": "r²SCAN", "starting_structure": "a calculated one, made by putting other elements into a structure from the Materials Project or the Crystallography Open Database and relaxing it with the learned potential PET-OMat"}, "ground_state": {"method": "r²SCAN", "program": "dft", "energy_above_hull_meV_per_atom": 9, "magnetic_order": "none"}, "notes_on_the_results": {"notes": ["Two bands meet at the valence top.", "The remaining notes are on the crystal's structure and ground state.", "The crystal lies 9 meV per atom above another structure of this formula, one from OQMD in space group P-6m2."]}, "run_times": {"this_property": ["r²SCAN single point with band energies, 4 runs (6 atoms, 81 k-points): from 10 s (bands at 42 k-points) to 11 s (bands at 66 k-points) on 4 vCPUs (AMD EPYC), summing to 41 s.", "r²SCAN single point with band energies, 2 runs (6 atoms, 81 k-points, bands at 320 k-points): 7 to 8 s each on 16 vCPUs (AMD EPYC).", "BoltzTraP2, band interpolation and Boltzmann transport (6 atoms, 5 bands, 195 irreducible k-points): 32 s on 4 vCPUs (AMD EPYC).", "Together these used 8.9 vCPU-minutes."]}}